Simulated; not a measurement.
{"title": "Dissociative adsorption, on bare Al(111): Ta(NMe₂)₅ dissociates at its bond to NMe₂", "sort": "dissociative adsorption", "process": "Steps of this sort occur in chemical vapour and atomic layer deposition. These molecules and this surface are one of many combinations that were calculated for comparison, and need not be a working process.", "equation": "Ta(NMe₂)₅ → Ta(NMe₂)₄* + NMe₂*", "notation": "A star marks what is bound to the surface. NMe₂ is dimethylamido.", "surface": "bare Al(111)", "molecules": ["Ta(NMe₂)₅, pentakis(dimethylamido)tantalum (PDMAT)"], "series": [{"series": "on several surfaces: Ta(NMe₂)₅ dissociates at its bond to NMe₂", "what_changes": "the surface", "here": "bare Al(111)"}, {"series": "on bare Al(111): TaL₅ dissociates at its bond to L", "what_changes": "the ligand L", "here": "NMe₂"}], "method": {"slab": "The slab was cut from the bulk crystal, with 4 atomic layers. The lowest 2 are held at the bulk's places. The cell has r²SCAN+rVV10's own lattice constants. For this record DFT relaxed all but the 32 held atoms of the slab's 64 (Al₆₄), in a periodic cell of 11.28 by 11.28 Å at 120° (1.10 nm²) that is 30 Å high.", "dft": "Plane-wave PAW DFT in our DFT code, with a cutoff of 510 eV (around which the plane waves fade out), a 3×3 mesh of k-points centred on Γ, Gaussian smearing of 0.2 eV and a dipole correction. Each gas is one molecule in a box, at the same cutoff. Structures were converged on r²SCAN+rVV10's own forces, to 0.03 eV/Å unless a doubt says otherwise, by our optimiser, in which a learned potential only chooses the next point. Each energy is then a single point with a search for lower electronic states, magnetic ones included. The values in rev-vdW-DF2 and RPBE are such single points on r²SCAN+rVV10's structures, and not those methods' own minima or saddles. RPBE has no dispersion term, so can put a state that dispersion binds, as it does a large adsorbed molecule, far too high.", "search": "Paths were searched with the potential PET-MAD (PET-MAD-S 1.6, learned from r²SCAN without spin), with D3(BJ) added. From 6 choices of reacting atoms it relaxed 224 poses with the bonds half made, tried to climb from 32 of them to saddles, and drove the bonds from 20 other starts, and found 14 paths, repeats included. The choices were of these sorts: over one Al atom; with the molecule's Ta brought to an Al atom bonded to nine Al, and its N to an Al atom bonded to nine Al; with only the ligand brought to an Al atom bonded to nine Al. A second learned potential made 184 further searches for saddles and relaxed 200 poses of the adsorbed gas. 6 of the lowest paths were then tried in DFT. The record gives one that runs downhill from the gas if there is one, and otherwise the lowest, preferring those without side reactions. Each saddle has a negative curvature in DFT, and was followed down on both sides. A lower path, or another reaction altogether, may exist. Any barrier between the gas and the path's start wasn't searched for in DFT. For the product, DFT also began from a like step's form, with this step's elements put in and relaxed on a learned potential.", "zero_point_terms": "They are harmonic, from the vibrations of 15 atoms at and around the reacting bonds, with all the others held. Each is for r²SCAN+rVV10's own states, and needn't suit a method whose value is between others. None is given for a value whose free molecule isn't wholly among those atoms.", "warnings": "The optimiser's points go through the program's interface for dynamics, which can warn of a trajectory's energy whenever the search jumps to an unrelated structure. A real change of electronic state at a given structure shows against its single point, and is then listed as a doubt."}, "known_errors": ["This sort of step missed our check against measurements. Against 10 barriers from the gas to the dissociation of H₂, CH₄ and NH₃ on elemental metals, derived from experiments, r²SCAN+rVV10 was off by 0.34 eV on average (55% of their mean size), and too low in 9. Of 24 differences over 0.3 eV between those cases, r²SCAN+rVV10 had the right sign in 24, and was off by 0.26 eV (35%) on average. Most of the references are for a rigid face, where ours relaxes. That of H₂ on Ru is on the way in from the gas, where ours is a later saddle. No precursor was checked.", "In 97 random steps of this kind, searched with one potential, a second search with twice the tries found a path more than 0.1 eV lower, or one with no barrier, in 16, where barriers averaged 0.9 eV. Three slower ones hadn't ended, and neither search can find a mechanism that wasn't among its routes.", "On our structures, mostly of non-metals, VASP's single points repeated 133 of r²SCAN+rVV10's barriers to 0.008 eV on average (1% of their mean size), and 159 reaction energies to 0.012 eV (1%). A finer k-mesh moved such values by under 0.01 eV on average (under 1%), and by 0.17 eV at most.", "Energies are electronic ones, extrapolated to no smearing, with no zero-point, thermal or entropy terms and no spin–orbit coupling. They hold for this slab and coverage, and the slab's size wasn't varied for this case."], "doubts": ["Some of these results are doubtful; see the notes after them."], "reacting_bonds": {"site_and_mechanism": "with only the ligand brought to an Al atom bonded to nine Al", "bonds_to_break": ["Ta65–N76"], "pairs_that_the_search_drew_together": ["N76–Al51"]}, "outcome": "Two saddles were found on the path.", "values": [{"quantity": "barrier", "definition": "The energy of saddle 2 less that of the adsorbed complex. It's the path's largest rise from a minimum to a later saddle. The path itself starts 0.12 eV above the latter, and no barrier between those two was calculated.", "eV": {"r²SCAN+rVV10": 0.89, "rev-vdW-DF2": 0.77, "RPBE": 0.79}, "agreement": "The slab's 2 methods with dispersion span 0.12 eV, or 13% of r²SCAN+rVV10's value.", "zero_point_term_to_add_eV": {"r²SCAN+rVV10": -0.03}}, {"quantity": "saddle's energy from the gas", "definition": "The energy of saddle 2 less that of the reactants apart. It's negative where the saddle lies below the gas's level.", "eV": {"r²SCAN+rVV10": 0.06, "rev-vdW-DF2": -0.07, "RPBE": 1.12}, "agreement": "The slab's 2 methods with dispersion disagree on the sign, and span 0.13 eV. RPBE, without dispersion, has the same sign as r²SCAN+rVV10."}, {"quantity": "reverse barrier", "definition": "The energy of saddle 2 less that of the path's end. It's the largest such rise on the way back from the path's end.", "eV": {"r²SCAN+rVV10": 0.19, "rev-vdW-DF2": 0.22, "RPBE": 0.51}, "agreement": "The slab's 2 methods with dispersion span 0.03 eV, or 16% of r²SCAN+rVV10's value.", "zero_point_term_to_add_eV": {"r²SCAN+rVV10": 0.02}}, {"quantity": "largest rise", "definition": "Each method's own largest rise from one state to a later one, between the reactants and the products, among the states that it calculated. In r²SCAN+rVV10 it's from the adsorbed complex to saddle 2.", "eV": {"r²SCAN+rVV10": 0.89, "rev-vdW-DF2": 0.77, "RPBE": 1.12}, "agreement": "The slab's 2 methods with dispersion span 0.12 eV, or 13% of r²SCAN+rVV10's value.", "zero_point_term_to_add_eV": {"r²SCAN+rVV10": -0.03}}, {"quantity": "adsorption energy", "definition": "The energy of the adsorbed complex less that of the reactants apart. It's negative where the gas binds, before it reacts. Only places near the reacting sites were searched.", "eV": {"r²SCAN+rVV10": -0.82, "rev-vdW-DF2": -0.84, "RPBE": 0.33}, "agreement": "The slab's 2 methods with dispersion agree on the sign, and span 0.02 eV, or 2% of r²SCAN+rVV10's value. RPBE, without dispersion, has the opposite sign to r²SCAN+rVV10."}, {"quantity": "reaction energy", "definition": "The energy of the path's end less that of the reactants apart. It's negative where the step releases energy. The product is the minimum in which this path ends, and may not be the lowest.", "eV": {"r²SCAN+rVV10": -0.13, "rev-vdW-DF2": -0.29, "RPBE": 0.6}, "agreement": "The slab's 2 methods with dispersion agree on the sign, and span 0.16 eV, or 123% of r²SCAN+rVV10's value. RPBE, without dispersion, has the opposite sign to r²SCAN+rVV10."}, {"quantity": "reaction energy to the lowest product found", "definition": "The same equation's energy, to the lowest product found, which DFT relaxed from a form that this or a like step had reached. This case's series take this value. In it Ta65 is bonded to N76, N103, N94, N85, Al62, Al50, Al51 and Al61; N67 is bonded to C68, C66 and Al54. It's the lower of the two in r²SCAN+rVV10, but in RPBE the product of the plain reaction energy lies lower.", "eV": {"r²SCAN+rVV10": -0.67, "rev-vdW-DF2": -0.78, "RPBE": 1.97}, "agreement": "The slab's 2 methods with dispersion agree on the sign, and span 0.11 eV, or 16% of r²SCAN+rVV10's value. RPBE, without dispersion, has the opposite sign to r²SCAN+rVV10."}], "notes": ["Where two minima follow each other on the path, the saddle between them wasn't located. They can differ in conformation or in bonding.", "The first search's path had its top at +0.06 eV from the reactants apart in r²SCAN+rVV10, and a saddle at which none of the step's bonds was clearly changing. So the search was repeated from another seed. That gave a path whose saddles and end reach +0.05 eV, and whose last energy, with any further reactions, is -0.08 eV. It was less sound or not clearly better, so this record gives the first. The first's last energy is -0.13 eV.", "No rate is given, since the barrier or the vibrations that were calculated don't support one."], "states": {"about": "All of these are r²SCAN+rVV10's, unless a key names another method. An atom's number is its place in the cell, and a bonded neighbour is any atom within about 1.3 times the sum of the covalent radii, which at a saddle can be a mere contact. Energies count from the surface before the step, with any arriving gas far away. An imaginary wavenumber is from DFT's curvature along a direction that the optimiser's model gave, so its size is a lower limit. Bader's charges are left out where their basins were doubtful, and on a slab with covalent bonds between like atoms, where their signs can mislead. Löwdin's are on another scale, and are too positive by the electrons that their orbitals miss, as their mean shows. Atoms' moments are Hirshfeld's. Where a molecule has no bound empty level, its LUMO is a state of its box. The dipole is the whole cell's, and is positive where its positive end is on top.", "in_order": [{"state": "the surface before the step", "is": "a minimum", "bonded_neighbours_Å": {"Al51": "9 Al at 2.82 to 2.83"}, "loewdin_charges_e": {"Al51": 0.05, "mean of all atoms": 0.05}, "work_function_eV": 4.14, "dipole_e_Å": 0.0}, {"state": "the arriving gas", "is": "a molecule of TaC₁₀H₃₀N₅", "lengths_Å": {"Ta65–N76": 2.04}, "bonded_neighbours_Å": {"Ta65": "N94 1.98, N67 2.03, N103 2.03, N76 2.04, N85 2.04", "N76": "C77 1.45, C75 1.45, Ta65 2.04"}, "bader_charges_e": {"Ta65": 2.64, "N76": -1.21}, "loewdin_charges_e": {"Ta65": 1.47, "N76": -0.42, "mean of all atoms": 0.03}, "homo_lumo_gap_eV": {"r²SCAN+rVV10": 3.62}}, {"state": "the adsorbed complex", "is": "a minimum off the path, the lowest that was found with the gas whole, which may lie at another site", "energy_eV": -0.82, "lengths_Å": {"Ta65–N76": 2.04, "H74–Al56": 2.79, "H89–Al50": 2.87}, "bonded_neighbours_Å": {"Al50": "9 Al at 2.82 to 2.83", "Al56": "9 Al at 2.82 to 2.83", "Ta65": "N94 1.98, N103 2.03, N67 2.04, N76 2.04, N85 2.04", "H74": "C68 1.11", "N76": "C75 1.45, C77 1.45, Ta65 2.04", "H89": "C84 1.11"}, "loewdin_charges_e": {"Al50": 0.04, "Al56": 0.04, "Ta65": 1.47, "H74": 0.14, "N76": -0.41, "H89": 0.14, "mean of all atoms": 0.04}, "work_function_eV": 3.49, "dipole_e_Å": 0.39}, {"state": "the path's start", "is": "a minimum", "energy_eV": -0.7, "lengths_Å": {"Ta65–N76": 2.05, "N76–Al51": 4.53}}, {"state": "saddle 1", "is": "a saddle", "energy_eV": -0.2, "lengths_Å": {"Ta65–N76": 2.27, "N76–Al51": 2.6}, "imaginary_wavenumber_per_cm": 115, "bonded_neighbours_Å": {"Al51": "Al50 2.88, Al55 2.88, Al62 2.89, Al56 2.89, Al52 2.90, Al63 2.91", "Ta65": "N67 1.97, N94 1.97, N103 1.98, N85 2.04, N76 2.27", "N76": "C75 1.47, C77 1.47, Ta65 2.27"}, "loewdin_charges_e": {"Al51": 0.2, "Ta65": 1.49, "N76": -0.46, "mean of all atoms": 0.04}, "work_function_eV": 2.41, "dipole_e_Å": 1.05}, {"state": "intermediate 1", "is": "a minimum", "energy_eV": -0.29, "lengths_Å": {"Ta65–N76": 2.37, "N76–Al51": 2.12}, "other_bonds_since_the_reactants": "Al34–Al51, Al35–Al51 and Al39–Al51 parted"}, {"state": "intermediate 2", "is": "a minimum", "energy_eV": -0.29, "lengths_Å": {"Ta65–N76": 2.38, "N76–Al51": 2.11}, "other_bonds_since_the_reactants": "Al34–Al51, Al35–Al51 and Al39–Al51 parted"}, {"state": "saddle 2", "is": "a saddle", "energy_eV": 0.06, "lengths_Å": {"Ta65–N76": 3.47, "N76–Al51": 1.93}, "imaginary_wavenumber_per_cm": 26, "bonded_neighbours_Å": {"Al51": "N76 1.93, Al62 2.87, Al50 2.87, Al55 2.90, Al63 2.93, Al56 2.97, Al52 2.97", "Ta65": "N67 1.92, N94 1.95, N103 1.96, N85 1.98, C66 2.78", "N76": "C77 1.46, C75 1.46, Al51 1.93"}, "loewdin_charges_e": {"Al51": 0.36, "Ta65": 1.43, "N76": -0.49, "mean of all atoms": 0.04}, "work_function_eV": 1.22, "dipole_e_Å": 1.78, "other_bonds_since_the_reactants": "Al34–Al51, Al35–Al51 and Al39–Al51 parted"}, {"state": "the path's end", "is": "a minimum", "energy_eV": -0.13, "lengths_Å": {"Ta65–N76": 5.15, "N76–Al51": 1.86}, "bonded_neighbours_Å": {"Al51": "N76 1.86, Al62 2.87, Al55 2.89, Al63 2.89, Al50 2.89, Al56 2.90, Al52 2.91", "Ta65": "N94 1.94, N67 1.95, N103 1.96, N85 1.97", "N76": "C77 1.44, C75 1.44, Al51 1.86"}, "loewdin_charges_e": {"Al51": 0.37, "Ta65": 1.38, "N76": -0.46, "mean of all atoms": 0.04}, "moments_muB": {"cell": 0.34, "Al51": 0.0, "Ta65": 0.26, "N76": 0.0}, "work_function_eV": 1.82, "dipole_e_Å": 1.41}]}, "structures": {"about": "Positions in Å of the reacting groups and the atoms that hold them, with the vacuum along +z. The slab is periodic in its plane, so two bonded atoms may be printed a cell apart. The minima and saddles are r²SCAN+rVV10's.", "the path's start": "Al51 2.82 1.63 12.87; Ta65 3.24 1.43 18.57; C66 2.67 -0.60 16.39; N67 2.51 -0.30 17.79; C68 1.68 -1.29 18.44; H69 1.71 -0.64 15.84; H70 3.29 0.15 15.89; H71 3.15 -1.59 16.25; H72 1.62 -1.08 19.52; H73 2.08 -2.30 18.30; H74 0.66 -1.29 18.04; C75 2.16 3.78 16.99; N76 1.97 2.36 17.26; C77 0.71 1.93 16.71; H78 1.33 4.39 17.37; H79 2.21 3.95 15.90; H80 3.09 4.14 17.43; H81 0.51 0.89 16.96; H82 0.70 2.03 15.60; H83 -0.12 2.55 17.07; C84 3.28 0.42 21.58; N85 3.74 0.33 20.21; C86 4.50 -0.89 20.03; H87 2.70 -0.48 21.86; H88 2.64 1.29 21.72; H89 4.12 0.49 22.29; H90 5.37 -0.91 20.69; H91 4.85 -0.99 19.00; H92 3.90 -1.78 20.26; C93 5.22 2.23 16.41; N94 5.02 1.79 17.77; C95 6.29 1.63 18.46; H96 4.27 2.38 15.89; H97 5.81 1.50 15.83; H98 5.78 3.18 16.37; H99 6.84 2.58 18.49; H100 6.14 1.28 19.48; H101 6.93 0.90 17.93; C102 3.83 3.47 20.74; N103 2.81 2.92 19.86; C104 1.51 3.49 20.15; H105 4.80 3.01 20.55; H106 3.93 4.55 20.58; H107 3.59 3.32 21.80; H108 1.18 3.25 21.17; H109 1.54 4.59 20.08; H110 0.77 3.12 19.45", "saddle 1": "Al51 2.84 1.62 13.58; Ta65 3.27 0.95 18.07; C66 2.33 -1.25 16.23; N67 2.21 -0.63 17.52; C68 1.29 -1.34 18.38; H69 1.36 -1.26 15.70; H70 3.04 -0.72 15.59; H71 2.66 -2.30 16.31; H72 1.29 -0.91 19.39; H73 1.56 -2.40 18.46; H74 0.27 -1.29 17.98; C75 3.24 3.33 16.21; N76 2.66 1.98 16.15; C77 1.20 2.13 16.22; H78 2.97 3.85 17.14; H79 2.87 3.97 15.39; H80 4.33 3.30 16.13; H81 0.71 1.16 16.13; H82 0.82 2.77 15.41; H83 0.88 2.60 17.16; C84 3.65 0.39 21.21; N85 3.77 0.02 19.82; C86 4.44 -1.27 19.73; H87 3.09 -0.36 21.79; H88 3.13 1.35 21.31; H89 4.63 0.48 21.69; H90 5.45 -1.22 20.16; H91 4.54 -1.58 18.69; H92 3.90 -2.05 20.27; C93 5.69 0.83 16.23; N94 5.16 1.10 17.55; C95 6.22 1.45 18.48; H96 4.88 0.57 15.54; H97 6.40 -0.01 16.25; H98 6.21 1.70 15.82; H99 6.72 2.38 18.16; H100 5.83 1.60 19.49; H101 6.99 0.66 18.51; C102 3.22 3.50 19.69; N103 2.46 2.38 19.17; C104 1.13 2.29 19.73; H105 4.22 3.54 19.25; H106 2.72 4.45 19.44; H107 3.32 3.46 20.78; H108 1.15 2.20 20.82; H109 0.55 3.19 19.49; H110 0.59 1.44 19.32", "saddle 2": "Al51 2.83 1.57 13.69; Ta65 3.54 -0.23 18.30; C66 3.45 -2.26 16.40; N67 2.54 -1.38 17.12; C68 1.16 -1.47 16.68; H69 3.46 -2.02 15.33; H70 4.48 -2.15 16.76; H71 3.16 -3.31 16.52; H72 0.53 -0.79 17.25; H73 0.79 -2.50 16.79; H74 1.08 -1.20 15.62; C75 3.64 2.87 16.09; N76 2.77 1.81 15.60; C77 1.43 2.04 16.12; H78 3.69 2.87 17.18; H79 3.29 3.88 15.78; H80 4.65 2.76 15.70; H81 0.73 1.27 15.76; H82 1.01 3.02 15.82; H83 1.42 2.01 17.22; C84 4.31 -0.93 21.13; N85 3.89 -1.43 19.84; C86 3.93 -2.88 19.80; H87 3.71 -1.39 21.93; H88 4.19 0.15 21.19; H89 5.37 -1.17 21.34; H90 4.95 -3.26 19.96; H91 3.58 -3.26 18.85; H92 3.30 -3.31 20.59; C93 5.83 0.26 16.38; N94 5.30 0.39 17.73; C95 6.32 0.78 18.69; H96 5.02 0.09 15.67; H97 6.55 -0.56 16.30; H98 6.34 1.18 16.08; H99 6.74 1.75 18.41; H100 5.90 0.87 19.70; H101 7.13 0.05 18.72; C102 3.03 2.52 19.68; N103 2.62 1.20 19.26; C104 1.30 0.84 19.75; H105 4.05 2.72 19.36; H106 2.39 3.29 19.23; H107 2.98 2.62 20.77; H108 1.26 0.89 20.84; H109 0.53 1.50 19.33; H110 1.05 -0.19 19.46", "the path's end": "Al51 2.81 1.62 13.55; Ta65 4.57 -2.10 18.41; C66 3.96 -4.03 16.42; N67 3.30 -3.06 17.29; C68 1.91 -2.83 16.94; H69 3.88 -3.73 15.37; H70 5.03 -4.12 16.65; H71 3.51 -5.02 16.53; H72 1.47 -2.08 17.59; H73 1.34 -3.76 17.01; H74 1.83 -2.48 15.90; C75 3.36 2.73 16.17; N76 2.75 1.68 15.41; C77 1.76 0.99 16.20; H78 3.81 2.35 17.10; H79 2.64 3.51 16.47; H80 4.16 3.23 15.61; H81 1.27 0.20 15.63; H82 0.97 1.68 16.56; H83 2.21 0.52 17.10; C84 6.33 -2.94 20.61; N85 5.42 -3.43 19.58; C86 5.25 -4.87 19.63; H87 5.96 -3.17 21.62; H88 6.46 -1.85 20.53; H89 7.32 -3.40 20.51; H90 6.21 -5.38 19.45; H91 4.54 -5.19 18.88; H92 4.89 -5.19 20.62; C93 5.47 -0.22 16.49; N94 5.99 -1.27 17.37; C95 7.35 -1.67 17.05; H96 4.40 -0.05 16.64; H97 5.61 -0.50 15.44; H98 5.98 0.73 16.67; H99 8.03 -0.81 17.12; H100 7.69 -2.44 17.74; H101 7.41 -2.05 16.02; C102 3.96 0.69 19.65; N103 3.68 -0.73 19.50; C104 2.60 -1.19 20.36; H105 4.78 0.99 19.00; H106 3.08 1.29 19.39; H107 4.23 0.92 20.69; H108 2.83 -1.01 21.42; H109 1.66 -0.67 20.12; H110 2.43 -2.26 20.23"}, "notes_on_the_results": {"doubts": ["The single point of the lowest product has a force of 0.20 eV/Å, where the run that made its structure had 0.03. That run had no spin, and the single point has moments.", "Another proposed path, which might be lower, came to nothing in DFT. The path has a hump, at which no saddle was found.", "At saddle 2 none of the step's own bonds is clearly forming or breaking: each is either well beyond a bond's length or little changed by the unstable mode, in which N76 moves most. So it's either a very loose saddle or that of another motion on the way, such as a group's turning. Values that rest on it are this path's, and a better path may lie lower.", "The single point of the path's end has a force of 0.11 eV/Å, where the run that made its structure had 0.03. That run had no spin, and the single point has moments."]}, "run_times": ["search for the step's paths with the learned potential PET-MAD and D3(BJ), 2 runs (110 atoms): 7,317 to 9,963 s each on 16 vCPUs (AMD EPYC).", "first guesses at the step's saddles with the learned potential PET-MAD and D3(BJ), 2 runs (110 atoms): 609 to 762 s each on 16 vCPUs (AMD EPYC).", "searches for saddles and their ends with a learned potential, and not DFT, 6 runs (110 atoms): 7 to 457 s each on one shared H100.", "turning groups about their bonds, with no energies, 2 runs: 3 to 4 s each on 4 vCPUs (AMD EPYC).", "relaxations with a learned potential, and not DFT, 3 runs (110 atoms): 8 to 51 s each on one shared H100.", "checks of the proposed structures with the learned potential PET-MAD and D3(BJ), 3 runs (110 atoms): 27 to 355 s each on 8 vCPUs (AMD EPYC).", "r²SCAN+rVV10 relaxation in our DFT code, with the learned potential PET-MAD choosing the steps, 14 runs (64 to 110 atoms): 88 to 1,165 s each on 16 vCPUs (AMD EPYC, AMD EPYC 9755, Intel Xeon).", "r²SCAN+rVV10 single point in our DFT code, with a search for lower electronic states, 24 runs (64 to 110 atoms): 197 to 863 s each on 16 vCPUs (AMD EPYC, AMD EPYC 9755, Intel Xeon, Intel Xeon 6975P-C, Intel Xeon Platinum 8488C).", "r²SCAN+rVV10 relaxation of a molecule in our DFT code, with the learned potential PET-MAD choosing the steps (46 atoms): 51 s on 16 vCPUs (AMD EPYC).", "r²SCAN+rVV10 single point of a molecule in our DFT code, with a search for lower electronic states (46 atoms): 48 s on 16 vCPUs (AMD EPYC).", "r²SCAN+rVV10 search for saddles and their ends in our DFT code, with the learned potential PET-MAD choosing the steps, 2 runs (110 atoms): 18,433 to 19,586 s each on 16 vCPUs (Intel Xeon).", "search for the lowest product with the learned potential PET-MAD and D3(BJ) (110 atoms): 749 s on 16 vCPUs (AMD EPYC).", "rev-vdW-DF2 single point in our DFT code, with a search for lower electronic states, 2 runs (64 to 110 atoms): 81 to 316 s each on 16 vCPUs (AMD EPYC, AMD EPYC 9755).", "RPBE single point in our DFT code, with a search for lower electronic states, 2 runs (64 to 110 atoms): 361 to 375 s each on 16 vCPUs (AMD EPYC 9755, Intel Xeon).", "rev-vdW-DF2 single point of a molecule in our DFT code, with a search for lower electronic states (46 atoms): 58 s on 16 vCPUs (Intel Xeon).", "RPBE single point of a molecule in our DFT code, with a search for lower electronic states (46 atoms): 44 s on 16 vCPUs (Intel Xeon).", "rev-vdW-DF2 single points on 4 structures in our DFT code, with a search for lower electronic states (110 atoms): 480 s on 16 vCPUs (AMD EPYC).", "RPBE single points on 4 structures in our DFT code, with a search for lower electronic states (110 atoms): 600 s on 16 vCPUs (Intel Xeon).", "r²SCAN+rVV10 force constants by finite differences in our DFT code, 8 runs (46 to 110 atoms): 117 to 3,836 s each on 16 vCPUs (AMD EPYC, Intel Xeon, Intel Xeon 6975P-C).", "rev-vdW-DF2 single points on 3 structures in our DFT code, with a search for lower electronic states (110 atoms): 1,177 s on 16 vCPUs (Intel Xeon).", "RPBE single points on 3 structures in our DFT code, with a search for lower electronic states (110 atoms): 1,056 s on 16 vCPUs (Intel Xeon)."]}